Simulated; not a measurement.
{"formula": "ZnIn2SeS3", "space_group": "P1", "property": "band gap", "method": {"name": "HSE06, without phonons or spin–orbit coupling, but for the values that name the coupling", "program": "dft", "known_error": "In our tests on 150 semiconductors to which it gave 1 to 4 eV, HSE06 missed the measured gap by 0.3 eV on average, and was up to about 1 eV too narrow in ionic ones."}, "values": {"band_gap_eV": 2.37, "gap_type": "direct", "valence_top_at": "Γ", "conduction_bottom_at": "Γ", "least_direct_gap_eV": 2.37, "band_gap_with_spin_orbit_eV": 2.34}, "structure": {"cell": {"a": 5.517, "b": 5.527, "c": 6.79, "alpha": 113.39, "beta": 113.33, "gamma": 90.5}, "sites": [["Zn", "1a", 0, 0, 0], ["In", "1a", 0.5049, 0.492, 0.9967], ["In", "1a", 0.7464, 0.2371, 0.4915], ["Se", "1a", 0.1351, 0.6498, 0.7246], ["S", "1a", 0.3532, 0.3751, 0.2514], ["S", "1a", 0.6205, 0.0905, 0.744], ["S", "1a", 0.9047, 0.8644, 0.2512]], "relaxed_in": "r²SCAN+rVV10", "starting_structure": "a calculated one from the Open Quantum Materials Database"}, "ground_state": {"method": "r²SCAN+rVV10", "program": "dft", "energy_above_hull_meV_per_atom": 25, "band_gap_eV": 1.81, "magnetic_order": "none"}, "notes_on_the_results": {"notes": ["The gap with spin–orbit coupling is HSE06's, less the 0.03 eV that the coupling takes from the gap in r²SCAN on this structure."]}, "run_times": {"this_property": ["HSE06 single point (7 atoms, 4×4×4 k-mesh): 14 s on 16 vCPUs (AMD EPYC).", "r²SCAN single point (7 atoms, 4×4×4 k-mesh): 14 s on 4 vCPUs (AMD EPYC).", "r²SCAN single point (7 atoms, 294 k-points): 11 s on 16 vCPUs (AMD EPYC).", "r²SCAN single point with band energies (7 atoms, 4×4×4 k-mesh, bands at 202 k-points): 12 s on 16 vCPUs (AMD EPYC).", "r²SCAN single point with band energies (7 atoms, 4×4×4 k-mesh, bands at 7 k-points): 14 s on 4 vCPUs (AMD EPYC).", "r²SCAN+SOC single point with band energies (7 atoms, 4×4×4 k-mesh, with a search for the band edges over many further k-points): 27 s on 16 vCPUs (AMD EPYC).", "Together these used 19 vCPU-minutes.", "Of these, the runs added for a study of the band edges with spin–orbit coupling (methods run: r²SCAN, r²SCAN+SOC) used 15 vCPU-minutes.", "A calculation may also rest on runs that weren't added for it."]}}